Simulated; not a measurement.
{"molecule": "WH2F3", "what": "How trifluorodihydridotungsten ionises, takes up an electron and breaks into ions, in the gas", "formula": "H2F3W", "about": "Each species is calculated as one molecule in vacuum, in its lowest form found. Molecules are chosen to fill series, and some have never been made.", "series": ["The ions of MH2F3, in the gas", "The ions of WHₙF3, in the gas", "The ions of WH₅₋ₙFₙ, in the gas", "The ions of WH2Fₙ, in the gas", "Ions by the loss of H from MH2F3, in the gas", "Ions by the loss of H from WH₅₋ₙFₙ, in the gas", "Ions by the loss of H from WH2Fₙ, in the gas", "Ions by the loss of F from MH2F3, in the gas", "Ions by the loss of F from WHₙF3, in the gas", "Ions by the loss of F from WH₅₋ₙFₙ, in the gas", "Ions by the loss of F from WH2Fₙ, in the gas"], "method": {"program": "PySCF 2.15.1, with density fitting. Our own code converges most of its orbitals, by direct minimisation, moves the atoms, and does some of its sums in a faster order.", "structures": "Relaxed in ωB97X-D3(BJ) and def2-TZVP (def2-SVP on C and H past 12 atoms), with core potentials beyond Kr, and with diffuse s and p functions for an anion. Differences of its forces gave the harmonic vibrations. Hirshfeld's charges and spins rest on spherical, spin-restricted Hartree–Fock atoms in their ground configurations, with fractional fillings.", "search": "A neutral's shapes, conformers and spins were searched with the learned potential OrbMol-v2, and then with DFT. Each ion was relaxed in its likely spins, first in def2-SVP, from the neutral's structure, from forms that the potential proposed and, with up to 8 atoms, from stretched and bent ones. It's the lowest form that any start reached, even if its bonds changed. Other isomers weren't searched for, and may lie lower.", "energies": "Differences of single points on those structures, with all electrons and scalar relativity (X2C), in x2c-TZVPPall with diffuse s, p and d functions (on H, x2c-TZVPall with a diffuse s). Each electronic state is the lowest found in ωB97X-D3(BJ), and the other methods start from it. Open shells are unrestricted, and so is a singlet where that was found to lower it. The main method is ωB97M-V, whose VV10 term is added after convergence, and B2GP-PLYP is a double hybrid. Each species has the spin that is lowest in ωB97M-V, unless all three other functionals put another lower. PBE0, and r²SCAN more so, tend to spread a hole or an extra electron too widely, which makes such ions too stable. An anion counts only if it holds its electron, in ωB97M-V and at its own structure, since the energy of one that doesn't depends on the basis.", "CCSD(T)": "On BHandHLYP's determinant of the same state, in x2c-QZVPPall with diffuse s to f functions (on H, x2c-TZVPPall with diffuse s and p). The empty orbitals are cut to the natural ones with fillings over about 10⁻⁴, and MP2 adds the rest. The valence is correlated, with the outer core of groups 1 to 12 and the filled d shell of groups 13 and 14. It isn't extrapolated to a complete basis.", "shared_terms": "Every method's value includes the same spin–orbit shift, from two-component X2C with Boettger's screening, in a split-valence basis, with 30% exact and 70% non-collinear Slater exchange, whose spin part is scaled where a transition metal's spin would otherwise change. In tests that scaling itself lowered a state by up to 0.14 eV (2% of an ionisation energy), and which states had it isn't recorded. The shift can also miss much of a degenerate level's lowering, which matters most in small radicals of heavy metals. Adiabatic values and thresholds are for 0 K, with the same unscaled zero-point energies. Vertical ones have none. An affinity is positive where the anion lies below the neutral.", "neutrals_whose_search_was_refined_in_PBE0-D3(BJ)_in_dft": ["WHF3"]}, "checks_against_measurements": ["On 24 measured vertical ionisation energies of transition metals' compounds (d⁰ and d¹⁰ halides and oxides, metallocenes and two carbonyls), ωB97M-V is off by a mean of 0.22 eV (2.3%), which passes the limit of 5% that was set beforehand, as do its trends. It had no case like this one, so this counts as unchecked.", "On 23 measured adiabatic ionisation energies of transition metals' compounds (small oxides, carbonyls, Cp compounds and three monofluorides), ωB97M-V is off by a mean of 0.22 eV (2.9%), which passes the limit of 5% that was set beforehand, as do its trends. It had no case like this one, so this counts as unchecked.", "On 36 measured adiabatic electron affinities of transition metals' compounds (mostly oxides and carbonyls, with only two halides), ωB97M-V is off by a mean of 0.20 eV (9.8%), which passes the limit of 12% that was set beforehand, as do its trends. It had no case like this one, so this counts as unchecked.", "On 14 measured vertical detachment energies (two thirds of them of metal halides' closed-shell anions), ωB97M-V is off by a mean of 0.13 eV (2.7%), but that is too few to judge. It gave no value for 1 more. Its mean signed error is -2.0%, and its largest is 0.22 eV. Its differences between related molecules are 17% off, and 5 of the 5 that are clearly not zero have the right sign. The other methods' mean errors are PBE0-D3(BJ) 11.1% on 14, r²SCAN-D4 15.0% on 14, B2GP-PLYP-D3(BJ) 5.4% on 14, CCSD(T) 1.2% on 14.", "On 16 measured thresholds of dissociative ionisation (of halomethanes, three hydrides and three carbonyls), ωB97M-V is off by a mean of 0.25 eV (2.1%), which passes the limit of 3% that was set beforehand, as do its trends. It had no case like this one, so this counts as unchecked.", "Vertical affinities and the other thresholds have no check of their own."], "check_of_the_search": "120 of these molecules, of up to 25 atoms, were drawn at random and calculated again from other starts, with twice the search. Of 63 main-group ones, 59 kept their ionisation energies and adiabatic affinity within 0.05 eV (about 0.5% of an ionisation energy), and in 1 a value changed by over 0.2 eV or only one search found the ion. Of 57 with a transition metal, 54 kept their ionisation energies and adiabatic affinity within 0.05 eV (about 0.5% of an ionisation energy), and in none a value changed by over 0.2 eV or only one search found the ion.", "check_in_a_second_code": "Psi4 1.11 repeated ωB97M-V's single points for 56 small molecules drawn at random, from its own first guess and with no search for the electronic state. Of 99 adiabatic ionisation energies and affinities, 88 agree within 0.02 eV (about 0.2% of an ionisation energy, or 1% of an affinity), and 9 differ by over 0.1 eV. In 8 of those Psi4's total energies are the higher, as they would be if it stopped in a higher state. The median difference is 0.3 meV. ", "doubts": ["Some of these results are doubtful; see the notes after them."], "ionisation": {"vertical_ionisation_energy": {"eV": {"ωB97M-V": 9.05, "PBE0-D3(BJ)": 8.97, "r²SCAN-D4": 8.73, "B2GP-PLYP-D3(BJ)": 8.89, "CCSD(T)": 8.9}, "agreement": "They agree on its sign, and span 0.32 eV (4% of ωB97M-V's).", "of_which_eV": {"spin–orbit": 0.02}}, "adiabatic_ionisation_energy": {"eV": {"ωB97M-V": 8.68, "PBE0-D3(BJ)": 8.58, "r²SCAN-D4": 8.4, "B2GP-PLYP-D3(BJ)": 8.55, "CCSD(T)": 8.6}, "agreement": "They agree on its sign, and span 0.28 eV (3% of ωB97M-V's).", "of_which_eV": {"zero-point": 0.06, "spin–orbit": -0.01}}, "the_ion's_relaxation_from_the_neutral's_structure_in_ωB97M-V_eV": -0.4, "the_orbital_that_is_emptied_in_ωB97M-V": {"percent_on": {"W 5d": 78, "F 2p": 19}, "rms_radius_Å": 1.3, "without_that_electron_it_is_a": "singlet"}}, "attachment": {"vertical_electron_affinity": {"eV": {"ωB97M-V": 0.88, "PBE0-D3(BJ)": 0.85, "r²SCAN-D4": 0.81, "B2GP-PLYP-D3(BJ)": 0.8, "CCSD(T)": 0.87}, "agreement": "They agree on its sign, and span 0.08 eV (9% of ωB97M-V's).", "of_which_eV": {"spin–orbit": 0.06}}, "adiabatic_electron_affinity": {"eV": {"ωB97M-V": 2.23, "PBE0-D3(BJ)": 2.05, "r²SCAN-D4": 2.05, "B2GP-PLYP-D3(BJ)": 2.12, "CCSD(T)": 2.27}, "agreement": "They agree on its sign, and span 0.22 eV (10% of ωB97M-V's).", "of_which_eV": {"zero-point": 0.08, "spin–orbit": 0.03}}, "anion's_vertical_detachment_energy": {"eV": {"ωB97M-V": 2.57, "PBE0-D3(BJ)": 2.45, "r²SCAN-D4": 2.36, "B2GP-PLYP-D3(BJ)": 2.45, "CCSD(T)": 2.55}, "agreement": "They agree on its sign, and span 0.21 eV (8% of ωB97M-V's).", "of_which_eV": {"spin–orbit": 0.07}}, "the_ion's_relaxation_from_the_neutral's_structure_in_ωB97M-V_eV": -1.3, "the_extra_electron's_orbital_in_the_relaxed_anion_in_ωB97M-V": {"percent_on": {"W 5d": 80, "W 6s": 12, "F 2p": 4}, "rms_radius_Å": 1.4, "note": "One of the two states is a broken-symmetry singlet, which can make this orbital too local.", "without_that_electron_it_is_a": "doublet"}}, "breaking": {"a_threshold_is": "The least energy that an electron has to bring, for two parts at rest in their lowest forms. An ion can appear later than that, since no barrier or rate of breaking is calculated, and attachment happens only at the molecule's resonances, which aren't calculated either. A negative threshold means that the step gives out energy. To break a bond into neutrals or an ion pair, an electron usually has to excite the molecule first, which can take several eV more than the energy given. Only the breaks that are listed were calculated, and another, such as one within a ligand or the loss of H2 or HX, may need less.", "breaks": [{"parts": [{"species": "WHF3", "name": "trifluorohydridotungsten", "spins": {"WHF3": "triplet", "WHF3⁺": "doublet", "WHF3⁻": "doublet"}, "in_ωB97M-V_eV": {"adiabatic ionisation energy": 8.66, "adiabatic electron affinity": 1.48}}, {"species": "H", "name": "hydrogen atom", "spins": {"H": "doublet", "H⁺": "singlet", "H⁻": "singlet"}, "in_ωB97M-V_eV": {"adiabatic ionisation energy": 13.45, "adiabatic electron affinity": 0.76}}], "thresholds": [{"bond dissociation energy at 0 K": "WH2F3 → WHF3 + H", "eV": {"ωB97M-V": 2.11, "PBE0-D3(BJ)": 2.1, "r²SCAN-D4": 2.26, "B2GP-PLYP-D3(BJ)": 2.1, "CCSD(T)": 2.14}, "agreement": "They agree on its sign, and span 0.16 eV (8% of ωB97M-V's).", "of_which_eV": {"zero-point": -0.28, "spin–orbit": 0.0}}, {"dissociative ionisation": "e⁻ + WH2F3 → WHF3⁺ + H + 2 e⁻", "eV": {"ωB97M-V": 10.78, "PBE0-D3(BJ)": 10.71, "r²SCAN-D4": 10.72, "B2GP-PLYP-D3(BJ)": 10.69, "CCSD(T)": 10.8}, "agreement": "They agree on its sign, and span 0.11 eV (1% of ωB97M-V's).", "of_which_eV": {"zero-point": -0.23, "spin–orbit": -0.03}, "dissociation_energy_of_WH2F3⁺_into_these_in_ωB97M-V_eV": 2.1}, {"dissociative ionisation": "e⁻ + WH2F3 → WHF3 + H⁺ + 2 e⁻", "eV": {"ωB97M-V": 15.56, "PBE0-D3(BJ)": 15.74, "r²SCAN-D4": 15.87, "B2GP-PLYP-D3(BJ)": 15.68, "CCSD(T)": 15.74}, "agreement": "They agree on its sign, and span 0.31 eV (2% of ωB97M-V's).", "of_which_eV": {"zero-point": -0.28, "spin–orbit": 0.0}, "dissociation_energy_of_WH2F3⁺_into_these_in_ωB97M-V_eV": 6.89}, {"dissociative attachment": "e⁻ + WH2F3 → WHF3⁻ + H", "eV": {"ωB97M-V": 0.63, "PBE0-D3(BJ)": 0.83, "r²SCAN-D4": 0.98, "B2GP-PLYP-D3(BJ)": 0.66, "CCSD(T)": 0.59}, "agreement": "They agree on its sign, and span 0.39 eV (62% of ωB97M-V's).", "of_which_eV": {"zero-point": -0.3, "spin–orbit": -0.08}, "dissociation_energy_of_WH2F3⁻_into_these_in_ωB97M-V_eV": 2.86}, {"dissociative attachment": "e⁻ + WH2F3 → WHF3 + H⁻", "eV": {"ωB97M-V": 1.35, "PBE0-D3(BJ)": 1.52, "r²SCAN-D4": 1.58, "B2GP-PLYP-D3(BJ)": 1.59, "CCSD(T)": 1.42}, "agreement": "They agree on its sign, and span 0.24 eV (18% of ωB97M-V's).", "of_which_eV": {"zero-point": -0.28, "spin–orbit": 0.0}, "dissociation_energy_of_WH2F3⁻_into_these_in_ωB97M-V_eV": 3.58}, {"ion pair": "e⁻ + WH2F3 → WHF3⁺ + H⁻ + e⁻", "eV": {"ωB97M-V": 10.01, "PBE0-D3(BJ)": 10.13, "r²SCAN-D4": 10.04, "B2GP-PLYP-D3(BJ)": 10.18, "CCSD(T)": 10.07}, "agreement": "They agree on its sign, and span 0.17 eV (2% of ωB97M-V's).", "of_which_eV": {"zero-point": -0.23, "spin–orbit": -0.03}}]}, {"parts": [{"species": "WH2F2", "name": "difluorodihydridotungsten", "spins": {"WH2F2": "triplet", "WH2F2⁺": "doublet", "WH2F2⁻": "quartet"}, "in_ωB97M-V_eV": {"adiabatic ionisation energy": 8.32, "adiabatic electron affinity": 0.92}}, {"species": "F", "name": "fluorine atom", "spins": {"F": "doublet", "F⁺": "triplet", "F⁻": "singlet"}, "in_ωB97M-V_eV": {"adiabatic ionisation energy": 17.43, "adiabatic electron affinity": 3.34}}], "thresholds": [{"bond dissociation energy at 0 K": "WH2F3 → WH2F2 + F", "eV": {"ωB97M-V": 4.7, "PBE0-D3(BJ)": 4.68, "r²SCAN-D4": 4.93, "B2GP-PLYP-D3(BJ)": 4.76, "CCSD(T)": 4.73}, "agreement": "They agree on its sign, and span 0.25 eV (5% of ωB97M-V's).", "of_which_eV": {"zero-point": -0.15, "spin–orbit": 0.01}}, {"dissociative ionisation": "e⁻ + WH2F3 → WH2F2⁺ + F + 2 e⁻", "eV": {"ωB97M-V": 13.02, "PBE0-D3(BJ)": 12.99, "r²SCAN-D4": 13.15, "B2GP-PLYP-D3(BJ)": 13.0, "CCSD(T)": 13.0}, "agreement": "They agree on its sign, and span 0.16 eV (1% of ωB97M-V's).", "of_which_eV": {"zero-point": -0.11, "spin–orbit": 0.01}, "dissociation_energy_of_WH2F3⁺_into_these_in_ωB97M-V_eV": 4.35}, {"dissociative ionisation": "e⁻ + WH2F3 → WH2F2 + F⁺ + 2 e⁻", "eV": {"ωB97M-V": 22.13, "PBE0-D3(BJ)": 22.11, "r²SCAN-D4": 22.45, "B2GP-PLYP-D3(BJ)": 22.13, "CCSD(T)": 22.05}, "agreement": "They agree on its sign, and span 0.40 eV (2% of ωB97M-V's).", "of_which_eV": {"zero-point": -0.15, "spin–orbit": 0.01}, "dissociation_energy_of_WH2F3⁺_into_these_in_ωB97M-V_eV": 13.46}, {"dissociative attachment": "e⁻ + WH2F3 → WH2F2⁻ + F", "eV": {"ωB97M-V": 3.78, "PBE0-D3(BJ)": 3.76, "r²SCAN-D4": 4.06, "B2GP-PLYP-D3(BJ)": 3.89, "CCSD(T)": 3.75}, "agreement": "They agree on its sign, and span 0.31 eV (8% of ωB97M-V's).", "of_which_eV": {"zero-point": -0.21, "spin–orbit": 0.03}, "dissociation_energy_of_WH2F3⁻_into_these_in_ωB97M-V_eV": 6.0}, {"dissociative attachment": "e⁻ + WH2F3 → WH2F2 + F⁻", "eV": {"ωB97M-V": 1.37, "PBE0-D3(BJ)": 1.46, "r²SCAN-D4": 1.64, "B2GP-PLYP-D3(BJ)": 1.41, "CCSD(T)": 1.39}, "agreement": "They agree on its sign, and span 0.27 eV (20% of ωB97M-V's).", "of_which_eV": {"zero-point": -0.15, "spin–orbit": 0.01}, "dissociation_energy_of_WH2F3⁻_into_these_in_ωB97M-V_eV": 3.59}, {"ion pair": "e⁻ + WH2F3 → WH2F2⁺ + F⁻ + e⁻", "eV": {"ωB97M-V": 9.69, "PBE0-D3(BJ)": 9.77, "r²SCAN-D4": 9.86, "B2GP-PLYP-D3(BJ)": 9.65, "CCSD(T)": 9.66}, "agreement": "They agree on its sign, and span 0.21 eV (2% of ωB97M-V's).", "of_which_eV": {"zero-point": -0.11, "spin–orbit": 0.01}}]}], "notes": ["In ωB97M-V the lowest dissociative ionisation here is e⁻ + WH2F3 → WHF3⁺ + H + 2 e⁻, at 10.78 eV. It's the lowest in the other methods too.", "In ωB97M-V the lowest dissociative attachment here is e⁻ + WH2F3 → WHF3⁻ + H, at 0.63 eV. It's the lowest in the other methods too."]}, "structures": [{"species": "WH2F3", "spin": "doublet", "⟨S²⟩_in_ωB97M-V": 0.75, "starts_relaxed": {"by the learned potential": 16, "by DFT": 7}, "in_ωB97X-D3(BJ)": {"parts": [{"part": "W", "count": 1, "Hirshfeld_charge_e": 0.72, "Hirshfeld_spin": 0.83}, {"part": "H", "count": 2, "distances_Å": {"W–H": 1.679}, "Hirshfeld_charge_e": -0.06, "Hirshfeld_spin": 0.0}, {"part": "F", "count": 1, "distances_Å": {"W–F": 1.819}, "Hirshfeld_charge_e": -0.15, "Hirshfeld_spin": 0.0}, {"part": "F", "count": 2, "distances_Å": {"W–F": 1.884}, "Hirshfeld_charge_e": -0.23, "Hirshfeld_spin": 0.08}], "angles_degrees": {"F–W–F": [105, 149], "F–W–H": [83, 119], "H–W–H": [122]}, "zero_point_energy_eV": 0.613, "harmonic_wavenumbers_cm⁻¹": "131 189 216 529 662 675 730 731 806 993 2108 2111", "atoms_Å": "W 0.000 0.000 0.000; H -0.016 -0.869 -1.437; H -1.392 0.680 0.647; F 1.576 0.210 0.883; F -0.747 -1.587 0.688; F -0.117 1.473 -1.169"}}, {"species": "WH2F3⁺", "spin": "singlet", "spins_relaxed": ["singlet", "triplet"], "starts_relaxed": {"by the learned potential": 26, "by DFT": 11}, "in_ωB97X-D3(BJ)": {"parts": [{"part": "W", "count": 1, "Hirshfeld_charge_e": 1.11}, {"part": "H", "count": 2, "distances_Å": {"W–H": 1.668}, "Hirshfeld_charge_e": 0.03}, {"part": "F", "count": 3, "distances_Å": {"W–F": 1.785}, "Hirshfeld_charge_e": -0.06}], "angles_degrees": {"F–W–F": [103, 154], "F–W–H": [84, 119], "H–W–H": [122]}, "zero_point_energy_eV": 0.669, "harmonic_wavenumbers_cm⁻¹": "171 185 209 595 775 799 814 875 932 1086 2170 2180", "atoms_Å": "W 0.000 0.000 0.000; H -0.036 -0.861 -1.428; H -1.380 0.681 0.643; F 1.551 0.195 0.863; F -0.666 -1.512 0.694; F -0.046 1.423 -1.089"}}, {"species": "WH2F3⁻", "spin": "singlet", "⟨S²⟩_in_ωB97M-V": 0.32, "spins_relaxed": ["singlet", "triplet"], "electronic_energies_of_other_low_spins_over_this_one_eV": {"triplet": {"ωB97M-V": 0.08, "PBE0-D3(BJ)": 0.03, "r²SCAN-D4": 0.11, "B2GP-PLYP-D3(BJ)": 0.06}}, "starts_relaxed": {"by the learned potential": 44, "by DFT": 18}, "in_ωB97X-D3(BJ)": {"parts": [{"part": "W", "count": 1, "Hirshfeld_charge_e": 0.2, "Hirshfeld_spin": 0.0}, {"part": "H", "count": 2, "distances_Å": {"W–H": 1.718}, "Hirshfeld_charge_e": -0.16, "Hirshfeld_spin": 0.0}, {"part": "F", "count": 1, "distances_Å": {"W–F": 1.986}, "Hirshfeld_charge_e": -0.36, "Hirshfeld_spin": 0.0}, {"part": "F", "count": 2, "distances_Å": {"W–F": 1.878}, "Hirshfeld_charge_e": -0.26, "Hirshfeld_spin": 0.0}], "angles_degrees": {"F–W–F": [88, 176], "F–W–H": [91, 92, 146], "H–W–H": [68]}, "zero_point_energy_eV": 0.531, "harmonic_wavenumbers_cm⁻¹": "142 179 189 346 491 580 580 613 679 888 1913 1962", "atoms_Å": "W 0.000 0.000 0.000; H -0.626 -0.736 -1.421; H -1.697 0.220 -0.157; F 1.617 0.359 1.095; F -0.244 -1.577 0.989; F 0.342 1.601 -0.920"}}], "notes_on_the_results": {"doubts": ["The triplet of WH2F3⁻ lies too close to its singlet to be sure of its spin.", "In ωB97M-V, WH2F3⁻ is a mixture of spins (⟨S²⟩ is 0.32, against 0.00 for a pure singlet), and no energy is corrected for that.", "The methods disagree on the spin of WHF3⁻: the quartet is lower in PBE0-D3(BJ), by up to 0.02 eV. The relaxed WHF3⁻ is taken as the doublet in every method.", "The singlet of WH2F2 lies too close to its triplet to be sure of its spin.", "The doublet of WH2F2⁻ lies too close to its quartet to be sure of its spin."]}, "run_times": ["search over shapes, conformers and spins, with the learned potential OrbMol-v2, 2 runs (5 to 6 atoms): 16 to 19 s each on 4 vCPUs (AMD EPYC).", "ωB97X-D3(BJ) relaxations of a neutral species, with its vibrations, and its single points in four functionals and with spin–orbit coupling, and its ions at that structure, its Hartree–Fock orbitals and its dipole in small fields, in PySCF, 5 runs (1 to 6 atoms): 6 to 1,189 s each on 4 vCPUs (AMD EPYC, Intel Xeon).", "CCSD(T) in a quadruple-zeta basis, in PySCF, 12 runs (5 to 6 atoms): 94 to 911 s each on 16 vCPUs (AMD EPYC, Intel Xeon).", "search over the ions' shapes, conformers and spins, with the learned potential OrbMol-v2, 3 runs (5 to 6 atoms): 25 to 39 s each on 4 vCPUs (AMD EPYC, Intel Xeon).", "ωB97X-D3(BJ) relaxations of a cation, with its vibrations, and its single points in four functionals and with spin–orbit coupling, in PySCF, 5 runs (1 to 6 atoms): 4 to 559 s each on 4 vCPUs (AMD EPYC).", "ωB97X-D3(BJ) relaxations of an anion, with its vibrations, and its single points in four functionals and with spin–orbit coupling, in PySCF, 5 runs (1 to 6 atoms): 4 to 1,290 s each on 4 vCPUs (AMD EPYC).", "CCSD(T) in a quadruple-zeta basis, in PySCF, 6 runs (1 atoms): 4 to 8 s each on 4 vCPUs (AMD EPYC).", "CCSD(T) in a quadruple-zeta basis, in PySCF, 6 runs (5 atoms): 186 to 553 s each on 8 vCPUs (AMD EPYC).", "a repeat of two charges' ωB97M-V single points, for the orbital between them, in PySCF (6 atoms): 71 s on 4 vCPUs (Intel Xeon)."]}